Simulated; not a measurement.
{"formula": "Cu2TeCl2", "space_group": "P-1", "property": "band gap", "method": {"name": "HSE06, without phonons or spin–orbit coupling, but for the values that name the coupling", "program": "dft", "known_error": "In our tests on 80 compounds of Cu or Ag, HSE06 missed the measured gap by 0.35 eV on average, and was usually too narrow."}, "notes": ["HSE06's band edges were sought on its k-mesh, at points where the ground state's bands lie at or near their edges, and where its own levels pointed to a narrower gap. So a place that symmetry doesn't fix is usually taken from those bands, and is only rough.", "The change that spin–orbit coupling makes to the gap is from HSE06 made self-consistent with it.", "Coordinates of k are in the reciprocal axes of the conventional cell.", "The remaining notes are on the crystal's structure and ground state.", "r²SCAN binds monovalent Cu in halides too weakly against divalent Cu and the metal, by 0.3 to 0.5 eV for each Cu atom in our tests against measurement. So it makes the real CuCl, CuBr and CuI unstable, and halides with less Cu too stable.", "The ground state's two gaps alone don't show whether spin–orbit coupling has inverted the bands."], "caution": "The crystal's structure or ground state is in some doubt; see the notes after the results.", "structure": {"cell": {"a": 6.094, "b": 6.346, "c": 6.547, "alpha": 61.69, "beta": 81.25, "gamma": 72.24}, "sites": [["Cu", "2i", -0.014, 0.1426, 0.176], ["Cu", "2i", 0.4917, 0.7023, 0.171], ["Te", "2i", 0.2633, 0.4508, 0.1053], ["Cl", "2i", 0.247, 0.1203, 0.7987], ["Cl", "2i", 0.239, 0.7976, 0.4274]], "relaxed_in": "r²SCAN+rVV10", "starting_structure": "a calculated one from the Alexandria database"}, "values": {"band_gap_eV": 0.43, "gap_type": "indirect", "valence_top_at": "near k = (0.13, 0.17, 0.07)", "conduction_bottom_at": "near k = (0.31, 0.28, 0.19)", "least_direct_gap_eV": 0.56, "least_direct_gap_at": "near k = (0.01, 0.49, 0.11)", "band_gap_with_spin_orbit_eV": 0.47, "least_direct_gap_with_spin_orbit_eV": 0.58}, "ground_state": {"method": "r²SCAN+rVV10", "program": "dft", "energy_above_hull_meV_per_atom": 21, "band_gap_eV": 0.08, "band_gap_with_spin_orbit_eV": 0.1, "magnetic_order": "none"}, "notes_on_the_results": {"notes": ["At their nearest, the two edges' k-points lie 0.20 Å⁻¹ apart.", "The remaining notes are on the crystal's structure and ground state.", "The crystal's strongest bonds, judged by their lengths, formed layers before its relaxation, and now form a three-dimensional network."]}, "run_times": {"this_property": ["HSE06 single point with band energies, 15 runs (10 atoms): from 18 s (3×3×3 k-mesh, bands at 15 k-points) to 42 s (48 k-points, bands at 15 k-points) on 16 vCPUs, summing to 7.9 min.", "HSE06 single point, 3 runs (10 atoms): from 24 s (3×3×3 k-mesh) to 86 s (80 k-points) on 16 vCPUs (AMD EPYC), summing to 3.2 min.", "HSE06+SOC single point with band energies, 4 runs (10 atoms, 48 k-points): from 2.6 min (bands at 5 k-points) to 3.5 min (bands at 15 k-points) on 32 vCPUs (AMD EPYC), summing to 13 min.", "Together these used 9.8 vCPU-hours."]}}